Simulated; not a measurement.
{"material": "amorphous Ge₃₄Se₆₆", "nominal_atomic_percent": {"Ge": 34.0, "Se": 66.0}, "how_its_cells_were_made": "A learned potential (a NEP) cooled 6 melts of about 100 atoms (starting temperature 1200 K) at 0.7 K/ps, under 0.3 GPa, and another, PET-MAD, annealed them. VASP, in r²SCAN+rVV10 without spin, then relaxed each glass's atoms and volume at 0 K. The melts were cooled under a load, which was chosen to bring six trial glasses near their measured densities. So fast a quench leaves more disorder than a real glass has, and the composition may really crystallise or unmix.", "cell": "Number 1 of 6. One cell's values scatter about the glass's.", "atoms_in_the_cell": {"Ge": 34, "Se": 66}, "structure": {"method": "A learned potential's quench, last relaxed in r²SCAN+rVV10 by our DFT code.", "cubic_cell_side_angstrom": 14.386, "positions_angstrom": {"Ge": [[12.11, 11.14, 1.48], [13.69, 2.29, 11.02], [3.61, 10.87, 10.91], [1.93, 3.67, 12.02], [6.39, 8.76, 5.54], [8.85, 9.75, 8.05], [10.76, 1.05, 4.93], [13.54, 5.23, 3.31], [2.35, 12.88, 3.64], [1.04, 4.39, 6.69], [11.49, 10.3, 4.9], [12.68, 9.66, 9.03], [4.89, 2.83, 10.22], [3.81, 13.83, 9.02], [7.12, 3.0, 14.14], [9.51, 13.88, 0.01], [9.61, 1.2, 11.09], [3.93, 11.58, 5.95], [6.94, 9.61, 10.96], [12.3, 8.91, 12.83], [13.05, 7.29, 6.14], [9.36, 8.09, 12.96], [6.31, 8.97, 0.08], [1.46, 5.83, 0.39], [6.0, 3.29, 3.15], [8.68, 3.49, 10.89], [7.86, 0.42, 2.45], [3.05, 8.22, 13.89], [12.04, 12.94, 11.76], [4.34, 11.92, 0.51], [13.39, 14.03, 3.95], [5.4, 5.29, 5.16], [11.09, 2.41, 8.35], [0.5, 12.34, 9.77]], "Se": [[7.4, 10.8, 4.76], [13.78, 8.83, 10.95], [8.75, 4.51, 12.99], [1.6, 11.58, 5.51], [6.68, 7.01, 4.02], [7.35, 8.02, 7.6], [1.5, 14.09, 8.5], [4.27, 13.18, 11.29], [2.92, 4.04, 14.18], [8.46, 0.36, 4.74], [4.9, 1.7, 12.19], [8.0, 12.69, 1.38], [13.63, 11.76, 3.22], [2.77, 10.53, 13.24], [4.82, 1.42, 8.27], [14.09, 4.54, 11.62], [9.81, 0.47, 8.85], [10.78, 3.11, 6.11], [3.17, 4.49, 10.17], [5.63, 1.14, 2.19], [13.67, 5.12, 0.94], [0.08, 12.72, 12.06], [3.92, 4.37, 3.55], [11.87, 1.08, 2.83], [4.85, 9.05, 10.06], [11.79, 1.3, 12.25], [1.18, 0.57, 3.89], [0.27, 3.56, 4.44], [11.29, 6.76, 13.13], [8.57, 13.76, 12.22], [7.95, 7.49, 11.15], [6.89, 3.42, 5.35], [10.26, 10.38, 2.71], [14.21, 7.41, 4.08], [5.06, 12.13, 7.92], [8.14, 11.26, 9.69], [4.63, 13.09, 4.26], [12.63, 12.07, 8.91], [1.34, 1.38, 11.85], [9.26, 1.71, 0.95], [2.07, 12.01, 1.5], [10.35, 10.25, 12.61], [6.84, 10.8, 12.99], [10.69, 8.41, 8.74], [4.1, 9.27, 5.55], [7.46, 4.47, 1.72], [14.0, 9.26, 7.1], [11.15, 4.93, 3.31], [13.57, 9.66, 0.33], [1.87, 10.46, 9.34], [10.68, 7.77, 5.45], [13.25, 5.46, 7.51], [5.17, 9.94, 1.86], [13.39, 1.86, 8.71], [8.34, 7.92, 0.68], [10.58, 4.32, 9.7], [4.26, 5.94, 7.11], [10.7, 7.21, 3.12], [11.85, 13.18, 0.13], [12.17, 13.86, 6.02], [2.24, 6.45, 5.93], [2.45, 7.56, 1.71], [5.12, 7.26, 13.36], [6.86, 4.03, 9.48], [1.33, 7.1, 12.73], [9.28, 11.22, 6.15]]}}, "density": {"method": "The volume that VASP's r²SCAN+rVV10 gave after the learned potential's quench.", "known_error": "It was about 4% under the measured density in 32 chalcogenide glasses and films.", "g_per_cm3": 4.28}, "thermal_conductivity": {"method": "Calculated by the harmonic theory of Allen and Feldman, in r²SCAN+rVV10 without spin, by our plane-wave PAW DFT code. That relaxed the cell's atoms again at its volume, to 0.003 eV/Å, and found its force constants by perturbation theory, at 300 eV and Γ. They were interpolated to 4×4×4 wavevectors, with the long-ranged forces of the Born charges. A mode's diffusivity sums its couplings to the others by the heat flux, and we gave that sum's delta function a Gaussian's standard deviation of 0.41 meV, which is four spacings of the lower half of the modes. The modes have Bose–Einstein statistics, and the structure is frozen at every temperature. Anharmonicity, the long free paths of sound waves, any electrons' heat and a film's interfaces are left out.", "known_error": "It usually reads low, and it failed its check on changes. For about 35 chalcogenide glasses and films at room temperature, it gave a median of about 0.75 of the measured value, and 0.6 to 1.15 for eight in ten. Most bulk selenides read about 0.7, as did Ge₂Sb₂Te₅, the best-measured film, while one laboratory's films and two Te-rich glasses mostly read high. It followed the changes among bulk Ge–Ga–Se glasses, but among like tellurides it did worse than assuming none. Other temperatures are unchecked, and many such glasses soften or crystallise below 600 K.", "at_300_k_w_per_m_k": 0.169, "along_x_y_and_z_at_300_k_w_per_m_k": [0.195, 0.135, 0.177], "by_temperature_w_per_m_k": {"100 K": 0.148, "150 K": 0.159, "200 K": 0.165, "250 K": 0.167, "300 K": 0.169, "400 K": 0.171, "500 K": 0.171, "600 K": 0.172}}, "dielectric_response": {"method": "Perturbation theory in r²SCAN+rVV10 by our DFT code, on one shifted k-point, with the ions' part from the harmonic modes at Γ. One soft mode can dominate that part in a cell.", "known_error": "These weren't checked against measurements, and defect levels in a quenched cell's gap can inflate them. In 99 chalcogenide cells the electronic constant was a median 6% above that of a method in VASP, and the static one 9%.", "electronic_dielectric_constant": 6.95, "static_dielectric_constant": 11.4, "mean_born_charges_e": {"Ge": 2.41, "Se": -1.24}}, "run_times": ["r²SCAN+rVV10 relaxation, perturbation theory with a field and Allen–Feldman sums in our DFT code (100 atoms): 1,066 s on 16 vCPUs (AMD EPYC)."]}